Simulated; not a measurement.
{"formula": "Cs2OsO3", "space_group": "P6_3/mmc", "property": "band gap", "method": {"name": "HSE06, without phonons or spin–orbit coupling", "program": "dft", "known_error": "In our one test on a magnet of a 4d or 5d metal HSE06's gap was about 2 eV wider than the measured one, and in 44 magnetic insulators of 3d metals it missed by 0.7 eV on average."}, "notes": ["Excitations within a partly filled d shell can absorb light far below this gap.", "Spin–orbit coupling, which is left out, may change this gap.", "An atomic sphere holds only a third to three quarters of a 4d or 5d ion's spin.", "The remaining notes are on the crystal's structure and ground state.", "The magnetic orders were compared without spin–orbit coupling, which is strong on Os, and can change which is lowest.", "r²SCAN+rVV10 can choose the wrong magnetic order, or give one to a crystal that really has none."], "values": {"band_gap_eV": 3.2, "gap_type": "direct", "valence_top_at": "H", "conduction_bottom_at": "H", "least_direct_gap_eV": 3.2, "band_gap_with_spin_orbit_eV": null, "sizes_of_the_largest_moments_within_atomic_spheres_μB": {"Os": 0.72, "O": 0.18}}, "structure": {"cell": {"a": 6.766, "c": 8.226}, "sites": [["Cs", "2a", 0, 0, 0], ["Cs", "2c", "1/3", "2/3", 0.25], ["Os", "2d", "1/3", "2/3", 0.75], ["O", "6h", 0.8183, 0.6366, 0.25]], "relaxed_in": "r²SCAN+rVV10", "starting_structure": "a calculated one from the Alexandria database"}, "ground_state": {"method": "r²SCAN+rVV10", "program": "dft", "energy_above_hull_meV_per_atom": 67, "band_gap_eV": 1.89, "band_gap_with_spin_orbit_eV": 1.59, "magnetic_order": "antiferromagnetic"}, "notes_on_the_results": {"notes": ["The valence bands are as high at K, to within 0.01 eV.", "HSE06 with spin–orbit coupling isn't set up here for magnets. The change that the coupling makes in r²SCAN+rVV10 would leave a gap of 2.89 eV, but what it does to this partly filled shell there needn't hold in HSE06."]}, "run_times": {"this_property": ["HSE06 single point with band energies (12 atoms, 3×3×3 k-mesh, bands at 4 k-points, spin-polarised): 55 s on 16 vCPUs (Intel Xeon)."]}}